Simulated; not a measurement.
{"material": "amorphous B₁O₀.₆N₀.₆ on monolayer WS₂", "family": "amorphous insulators on monolayer channels", "design": {"channel": "WS2", "host": "B", "guest": null, "share": 0.3, "nitrogen": 0.5}, "what": "one periodic stack of amorphous B₁O₀.₆N₀.₆ and monolayer WS₂, with two interfaces", "formula": "W12B74H8N46O46S24", "method": "A stack is periodic, with one perfect trigonal prismatic sheet of 12 formula units between the two faces of a film of the insulator. The film was melted and quenched alone by the learned potential PET-MAD, with every mass set to 25 u, and four hydrogens on each face, which extra anions balance (two H₂O in an oxide). Restraints kept it within 21 Å, the anions apart, and each hydrogen on an anion near its face. That potential, with D3's dispersion, laid the sheet on the film and set the stack's height. Then r²SCAN+rVV10 relaxed its atoms for up to about eight steps at Γ, and r²SCAN at one other k-point lined up the sheet and the film's middle by the potentials at their atoms. The insulator's edges are medians over 6 cells of the glass alone, which PET-MAD quenched and r²SCAN relaxed. They are from PBE0 with 1/ε∞ of exact exchange, in one snapshot of PET-MAD's zero-point and 300 K vibrations. The sheet is cut from the 2H crystal, as r²SCAN+rVV10 relaxes that. Its edges are the free sheet's in HSE06, each moved as spin–orbit coupling moves r²SCAN's. The code is our DFT code, but for the crystal, the spin–orbit shifts and the glass's ε∞, which are VASP's.", "check_against_measurements": {"summary": "This method failed its check, against 20 barriers for holes by photoemission on MoS₂ and WS₂ of one or more layers. A change of insulator was 1.31 eV off (root mean square), where 0.5 was allowed and predicting no change gives 1.28. The values were 1.0 eV off, and the worst, one each of TiO₂ and ZnO, 2.5 eV. Three changes of channel on silica were 0.95 eV off, against 0.57. Six conduction edges by internal photoemission were from 0.4 eV too low to 1.4 eV too high. These figures are from before hydrogen was tethered to the anions in the melt. The channel's gap, which the barrier for electrons subtracts, is unchecked, as are the density, the permittivity and the bonds.", "properties": {}}, "caveats": ["The barriers rest on the dipoles of the film's faces, which the potential and the assumed amount of hydrogen set, and the standard errors leave that out. The potential feels no long-range field, and nothing keeps a film unpolarised. So a stack's barriers are for the film's middle, between faces whose own can differ by 2 eV. An insulator that is grown on a sheet may meet it quite differently, and its screening of the sheet's gap isn't included.", "A stack has a gap if r²SCAN gives it over 0.3 eV at its one k-point. The others are averaged in, and the mean is unsound if they are the majority.", "By our own rule, a cell is partly crystallised if its cations' strongest Bragg peak is over half a perfect crystal's. Glassy ones have 0.15 to 0.4 of it, and some lie between.", "The hybrid's gaps of these glasses can miss those of real films by about 2 eV either way. Silica's is 9.9 eV against a measured 8.9 (Afanas'ev and Stesmans, 2000).", "The quick quench leaves defects in some films, such as molecules of water, or silicon with under four anions."], "this_stack": {"electron_barrier_ev": 1.734, "hole_barrier_ev": 3.075, "r2scan_gap_at_one_k_point_ev": 2.386}, "mean_of_all_stacks": {"electron_barrier_ev": 2.355, "hole_barrier_ev": 2.454, "percent_with_a_gap": 62.5}, "partly_crystallised": false, "strongest_bragg_peak_of_the_cations": 0.118, "closest_pair_across_without_hydrogen": {"atoms": "S–O", "angstrom": 3.14}, "hydrogens_on_no_anion": 0, "oxygens_with_two_or_more_hydrogens": 0, "quench_ps": 15.0, "structure_from_learned_potential": {"lattice_angstrom": [[10.97, 0.0, 0.0], [-5.485, 9.5, 0.0], [0.0, 0.0, 28.74]], "sites_fractional": [["W", 0.1719, 0.6688, 0.0638], ["S", 0.8392, 0.3367, 0.0092], ["S", 0.839, 0.3359, 0.1182], ["W", 0.3383, 0.0017, 0.0635], ["S", 0.0051, 0.6693, 0.0097], ["S", 0.0052, 0.6694, 0.1182], ["W", 0.1722, 0.1688, 0.064], ["S", 0.8392, 0.835, 0.01], ["S", 0.8382, 0.8364, 0.1177], ["W", 0.3384, 0.502, 0.064], ["S", 0.0061, 0.1698, 0.0095], ["S", 0.0051, 0.1693, 0.1183], ["W", 0.5055, 0.8353, 0.0636], ["S", 0.172, 0.5023, 0.0093], ["S", 0.1716, 0.5025, 0.1184], ["W", 0.5047, 0.3353, 0.0639], ["S", 0.1715, 0.0021, 0.0092], ["S", 0.1726, 0.002, 0.118], ["W", 0.6711, 0.6682, 0.064], ["S", 0.3383, 0.3356, 0.0094], ["S", 0.3383, 0.3353, 0.1186], ["W", 0.839, 0.0028, 0.0635], ["S", 0.5053, 0.669, 0.0096], ["S", 0.5051, 0.6694, 0.1185], ["W", 0.6729, 0.1697, 0.0634], ["S", 0.3389, 0.8352, 0.0091], ["S", 0.3391, 0.836, 0.1179], ["W", 0.8383, 0.502, 0.0639], ["S", 0.5051, 0.1689, 0.0092], ["S", 0.505, 0.1681, 0.1178], ["W", 0.0057, 0.8357, 0.064], ["S", 0.6714, 0.5016, 0.0095], ["S", 0.6713, 0.5015, 0.1181], ["W", 0.0052, 0.3362, 0.0637], ["S", 0.6723, 0.0022, 0.0089], ["S", 0.6726, 0.0027, 0.1173], ["O", 0.3079, 0.116, 0.7945], ["O", 0.732, 0.5608, 0.2279], ["B", 0.6262, 0.5608, 0.4224], ["O", 0.7702, 0.164, 0.3994], ["B", 0.2177, 0.3814, 0.2494], ["N", 0.7515, 0.5592, 0.72], ["N", 0.8882, 0.3675, 0.5363], ["B", 0.9615, 0.2137, 0.2439], ["B", 0.7066, 0.5143, 0.5334], ["O", 0.3306, 0.6823, 0.5697], ["O", 0.3418, 0.4454, 0.4992], ["O", 0.8451, 0.3445, 0.4551], ["B", 0.146, 0.2766, 0.5905], ["N", 0.374, 0.1216, 0.4981], ["N", 0.5166, 0.6152, 0.8974], ["B", 0.3243, 0.8011, 0.5577], ["B", 0.6355, 0.4189, 0.2282], ["N", 0.1207, 0.2107, 0.8268], ["B", 0.6655, 0.6852, 0.9015], ["B", 0.0972, 0.1038, 0.8621], ["B", 0.8069, 0.0707, 0.4166], ["O", 0.8899, 0.4087, 0.7478], ["B", 0.0228, 0.4455, 0.2758], ["O", 0.9129, 0.7824, 0.457], ["N", 0.1822, 0.0381, 0.867], ["O", 0.1403, 0.5712, 0.6302], ["N", 0.3961, 0.2024, 0.2989], ["B", 0.986, 0.8184, 0.6812], ["O", 0.8727, 0.1235, 0.8113], ["O", 0.1742, 0.8286, 0.2664], ["O", 0.175, 0.0293, 0.2279], ["B", 0.9994, 0.5144, 0.8664], ["N", 0.5044, 0.497, 0.4475], ["B", 0.3932, 0.287, 0.2596], ["N", 0.9767, 0.058, 0.893], ["B", 0.0087, 0.9792, 0.3294], ["O", 0.9079, 0.6103, 0.7875], ["B", 0.0749, 0.4285, 0.6373], ["B", 0.7881, 0.2962, 0.2449], ["N", 0.606, 0.6454, 0.7576], ["N", 0.9909, 0.0904, 0.2388], ["B", 0.2171, 0.6651, 0.598], ["B", 0.6903, 0.0367, 0.6609], ["B", 0.7947, 0.0424, 0.5041], ["N", 0.2654, 0.3316, 0.6198], ["N", 0.4606, 0.88, 0.8789], ["O", 0.644, 0.2928, 0.3253], ["N", 0.3307, 0.5888, 0.4311], ["B", 0.8624, 0.971, 0.2631], ["O", 0.2126, 0.7865, 0.5841], ["N", 0.7999, 0.607, 0.5662], ["O", 0.0226, 0.9258, 0.3714], ["O", 0.2446, 0.2658, 0.2516], ["B", 0.3616, 0.1051, 0.7536], ["B", 0.2003, 0.0546, 0.6875], ["O", 0.295, 0.7656, 0.4193], ["O", 0.9353, 0.4364, 0.8277], ["B", 0.8781, 0.6852, 0.4199], ["N", 0.7482, 0.8353, 0.9059], ["B", 0.2645, 0.0612, 0.4695], ["O", 0.1153, 0.5883, 0.2807], ["B", 0.4798, 0.4668, 0.4981], ["B", 0.8965, 0.9063, 0.9018], ["B", 0.1201, 0.9032, 0.8911], ["O", 0.2752, 0.0698, 0.3699], ["B", 0.1507, 0.99, 0.392], ["N", 0.145, 0.571, 0.8813], ["O", 0.5632, 0.2534, 0.6907], ["B", 0.2678, 0.3644, 0.6625], ["O", 0.3266, 0.5066, 0.239], ["N", 0.742, 0.6105, 0.8997], ["N", 0.1506, 0.9877, 0.4431], ["B", 0.7914, 0.3634, 0.3273], ["B", 0.6449, 0.7692, 0.7754], ["B", 0.8907, 0.6755, 0.8991], ["B", 0.4224, 0.4963, 0.8823], ["B", 0.8669, 0.6619, 0.226], ["B", 0.0981, 0.3446, 0.7188], ["B", 0.9254, 0.1484, 0.9025], ["N", 0.4078, 0.0387, 0.8577], ["B", 0.9764, 0.5372, 0.3896], ["O", 0.7417, 0.93, 0.2379], ["B", 0.2701, 0.1161, 0.325], ["B", 0.8545, 0.6647, 0.6048], ["B", 0.5228, 0.1904, 0.3063], ["B", 0.3924, 0.0206, 0.5148], ["O", 0.3325, 0.4075, 0.7874], ["B", 0.0061, 0.2012, 0.7981], ["N", 0.4809, 0.4108, 0.7211], ["N", 0.5117, 0.0544, 0.2923], ["N", 0.87, 0.9417, 0.311], ["B", 0.806, 0.0156, 0.5876], ["N", 0.9673, 0.6024, 0.8962], ["B", 0.8239, 0.5631, 0.6785], ["B", 0.2584, 0.3303, 0.8243], ["B", 0.523, 0.0057, 0.8494], ["N", 0.0512, 0.335, 0.5962], ["N", 0.8198, 0.181, 0.2345], ["B", 0.3764, 0.5049, 0.4545], ["B", 0.9651, 0.346, 0.5635], ["N", 0.971, 0.8295, 0.9008], ["N", 0.1336, 0.076, 0.3065], ["N", 0.0221, 0.3776, 0.6844], ["B", 0.479, 0.0104, 0.2426], ["B", 0.1209, 0.6817, 0.8976], ["O", 0.8673, 0.4678, 0.6686], ["O", 0.6596, 0.016, 0.5133], ["B", 0.5544, 0.1308, 0.7091], ["N", 0.7435, 0.6194, 0.4004], ["B", 0.7659, 0.9406, 0.3438], ["B", 0.4597, 0.281, 0.7034], ["O", 0.9745, 0.7819, 0.7288], ["O", 0.1222, 0.1706, 0.5594], ["O", 0.5117, 0.8259, 0.4644], ["B", 0.907, 0.4843, 0.7876], ["N", 0.8934, 0.6978, 0.6506], ["B", 0.5769, 0.9914, 0.3145], ["O", 0.3625, 0.9896, 0.2204], ["B", 0.2245, 0.6171, 0.4115], ["B", 0.7299, 0.0246, 0.8087], ["O", 0.0384, 0.28, 0.7584], ["B", 0.2314, 0.9482, 0.2386], ["O", 0.4647, 0.0728, 0.7478], ["B", 0.8158, 0.3039, 0.4102], ["B", 0.1342, 0.1089, 0.2563], ["N", 0.7483, 0.9971, 0.6273], ["O", 0.8544, 0.0743, 0.462], ["B", 0.0127, 0.0584, 0.5394], ["N", 0.8524, 0.4072, 0.3737], ["N", 0.6378, 0.9282, 0.3304], ["O", 0.0298, 0.9634, 0.5142], ["N", 0.317, 0.1523, 0.711], ["B", 0.8751, 0.6568, 0.7473], ["B", 0.711, 0.0348, 0.2283], ["O", 0.8823, 0.2274, 0.9132], ["O", 0.8108, 0.9724, 0.3895], ["N", 0.0889, 0.955, 0.668], ["N", 0.0717, 0.3504, 0.2577], ["N", 0.202, 0.8324, 0.8982], ["B", 0.5333, 0.9153, 0.4996], ["B", 0.8239, 0.3889, 0.4975], ["N", 0.2452, 0.3838, 0.7083], ["N", 0.6852, 0.3141, 0.2221], ["B", 0.3088, 0.0707, 0.8393], ["B", 0.353, 0.4017, 0.7409], ["B", 0.0188, 0.9033, 0.4716], ["O", 0.6443, 0.0755, 0.8266], ["O", 0.8942, 0.7976, 0.2187], ["N", 0.868, 0.0337, 0.5447], ["N", 0.4949, 0.3808, 0.2317], ["O", 0.9746, 0.6346, 0.2316], ["N", 0.8706, 0.3837, 0.285], ["B", 0.3466, 0.9065, 0.8842], ["B", 0.6144, 0.5424, 0.7332], ["B", 0.9187, 0.4141, 0.7016], ["O", 0.3224, 0.3745, 0.8682], ["O", 0.9825, 0.6547, 0.4077], ["B", 0.0895, 0.6868, 0.2597], ["N", 0.4128, 0.9128, 0.5258], ["N", 0.6801, 0.8909, 0.7932], ["N", 0.6309, 0.0737, 0.6909], ["O", 0.7378, 0.4462, 0.499], ["O", 0.5654, 0.4832, 0.5331], ["O", 0.5748, 0.9941, 0.2173], ["B", 0.3934, 0.7376, 0.4397], ["O", 0.1009, 0.5323, 0.3915], ["H", 0.6286, 0.2427, 0.197], ["H", 0.411, 0.497, 0.2324], ["H", 0.808, 0.7894, 0.2069], ["H", 0.9826, 0.0663, 0.2039], ["H", 0.6972, 0.8903, 0.9052], ["H", 0.4765, 0.7983, 0.8847], ["H", 0.2278, 0.5789, 0.8637], ["H", 0.6871, 0.5047, 0.8985]]}, "structure_after_r2scan": {"lattice_angstrom": [[10.97, 0.0, 0.0], [-5.485, 9.5, 0.0], [0.0, 0.0, 28.74]], "sites_fractional": [["W", 0.1645, 0.6336, 0.0623], ["S", 0.8316, 0.3013, 0.0069], ["S", 0.8305, 0.2999, 0.1165], ["W", 0.3309, 0.9667, 0.062], ["S", 0.9981, 0.6339, 0.0078], ["S", 0.9973, 0.6331, 0.1169], ["W", 0.1645, 0.1334, 0.0622], ["S", 0.8317, 0.7998, 0.0077], ["S", 0.8298, 0.7997, 0.116], ["W", 0.3308, 0.4669, 0.0622], ["S", 0.9983, 0.1341, 0.0074], ["S", 0.9971, 0.1332, 0.1166], ["W", 0.4977, 0.8004, 0.0622], ["S", 0.1644, 0.4672, 0.0074], ["S", 0.1639, 0.4664, 0.1169], ["W", 0.4967, 0.2998, 0.0619], ["S", 0.1641, 0.9668, 0.0073], ["S", 0.1647, 0.9666, 0.1168], ["W", 0.6633, 0.6332, 0.0619], ["S", 0.3302, 0.3003, 0.0073], ["S", 0.3309, 0.3001, 0.1169], ["W", 0.8307, 0.9669, 0.0616], ["S", 0.4969, 0.6339, 0.0075], ["S", 0.4976, 0.6337, 0.1169], ["W", 0.6649, 0.134, 0.0615], ["S", 0.3309, 0.7998, 0.0075], ["S", 0.3311, 0.8006, 0.1169], ["W", 0.8308, 0.4666, 0.062], ["S", 0.4972, 0.1334, 0.0071], ["S", 0.4985, 0.134, 0.1161], ["W", 0.9981, 0.8003, 0.0622], ["S", 0.6636, 0.4661, 0.0076], ["S", 0.6633, 0.4665, 0.1162], ["W", 0.9974, 0.3006, 0.0619], ["S", 0.6638, 0.9664, 0.0069], ["S", 0.6652, 0.9677, 0.1162], ["O", 0.2833, 0.0802, 0.7909], ["O", 0.7501, 0.6142, 0.2201], ["B", 0.6469, 0.5996, 0.4208], ["O", 0.8033, 0.2116, 0.3975], ["B", 0.2358, 0.4367, 0.254], ["N", 0.7241, 0.537, 0.7177], ["N", 0.9379, 0.4032, 0.5354], ["B", 0.979, 0.2664, 0.2476], ["B", 0.7299, 0.5207, 0.5288], ["O", 0.334, 0.703, 0.5778], ["O", 0.3575, 0.4389, 0.4967], ["O", 0.9113, 0.3931, 0.4532], ["B", 0.1636, 0.2911, 0.6042], ["N", 0.3917, 0.1401, 0.5029], ["N", 0.4832, 0.5427, 0.8977], ["B", 0.3414, 0.8314, 0.5704], ["B", 0.6554, 0.4726, 0.2275], ["N", 0.0937, 0.1606, 0.8213], ["B", 0.633, 0.6171, 0.9], ["B", 0.0626, 0.0439, 0.8534], ["B", 0.8236, 0.1086, 0.4167], ["O", 0.8452, 0.3637, 0.7452], ["B", 0.0395, 0.5002, 0.278], ["O", 0.9336, 0.8268, 0.4576], ["N", 0.1481, 0.9773, 0.8592], ["O", 0.1411, 0.5918, 0.6378], ["N", 0.4155, 0.258, 0.3014], ["B", 0.9599, 0.7916, 0.6832], ["O", 0.8489, 0.0786, 0.7948], ["O", 0.1903, 0.8835, 0.2696], ["O", 0.1953, 0.0852, 0.2304], ["B", 0.9639, 0.4537, 0.8638], ["N", 0.5236, 0.5226, 0.4448], ["B", 0.4128, 0.3435, 0.2623], ["N", 0.9359, 0.9903, 0.8818], ["B", 0.0272, 0.0339, 0.3318], ["O", 0.8734, 0.5652, 0.7865], ["B", 0.0865, 0.4483, 0.644], ["B", 0.8042, 0.347, 0.2472], ["N", 0.5273, 0.5751, 0.7535], ["N", 0.0118, 0.146, 0.2413], ["B", 0.2251, 0.69, 0.608], ["B", 0.6981, 0.0484, 0.66], ["B", 0.8125, 0.0786, 0.5043], ["N", 0.2676, 0.3245, 0.6362], ["N", 0.428, 0.8176, 0.8672], ["O", 0.664, 0.3477, 0.3293], ["N", 0.3407, 0.6079, 0.4398], ["B", 0.883, 0.0212, 0.2637], ["O", 0.2361, 0.8227, 0.5991], ["N", 0.8191, 0.6182, 0.5614], ["O", 0.0415, 0.9817, 0.3742], ["O", 0.2645, 0.3223, 0.254], ["B", 0.3456, 0.0862, 0.7503], ["B", 0.1673, 0.0316, 0.6883], ["O", 0.3044, 0.7867, 0.443], ["O", 0.8894, 0.3809, 0.8253], ["B", 0.9019, 0.7345, 0.4197], ["N", 0.7144, 0.768, 0.9035], ["B", 0.2876, 0.0887, 0.4725], ["O", 0.1306, 0.6429, 0.2831], ["B", 0.4992, 0.4707, 0.4939], ["B", 0.8613, 0.841, 0.8945], ["B", 0.0875, 0.842, 0.883], ["O", 0.2954, 0.1176, 0.3709], ["B", 0.1716, 0.0377, 0.3938], ["N", 0.1131, 0.509, 0.8743], ["O", 0.5321, 0.2279, 0.6801], ["B", 0.3114, 0.3866, 0.678], ["O", 0.3445, 0.5655, 0.2472], ["N", 0.7123, 0.5453, 0.8973], ["N", 0.1749, 0.025, 0.4441], ["B", 0.8117, 0.4169, 0.3295], ["B", 0.5907, 0.7082, 0.7727], ["B", 0.8611, 0.6139, 0.8961], ["B", 0.3931, 0.4203, 0.8828], ["B", 0.8831, 0.718, 0.226], ["B", 0.1084, 0.3622, 0.7238], ["B", 0.8852, 0.0793, 0.8937], ["N", 0.3768, 0.9793, 0.8484], ["B", 0.005, 0.588, 0.3911], ["O", 0.7628, 0.982, 0.2383], ["B", 0.2891, 0.1693, 0.3271], ["B", 0.8534, 0.6576, 0.6035], ["B", 0.5435, 0.2474, 0.3086], ["B", 0.4124, 0.0477, 0.5249], ["O", 0.3267, 0.363, 0.7904], ["B", 0.9896, 0.1696, 0.7919], ["N", 0.4491, 0.3885, 0.705], ["N", 0.5348, 0.1139, 0.2936], ["N", 0.8887, 0.9924, 0.3121], ["B", 0.827, 0.0502, 0.5869], ["N", 0.9396, 0.5418, 0.8957], ["B", 0.8021, 0.5373, 0.6765], ["B", 0.2384, 0.2741, 0.8218], ["B", 0.4943, 0.948, 0.8404], ["N", 0.0787, 0.3638, 0.6027], ["N", 0.8371, 0.2321, 0.2383], ["B", 0.3917, 0.5192, 0.4559], ["B", 0.0078, 0.38, 0.5658], ["N", 0.9394, 0.7677, 0.8943], ["N", 0.1527, 0.1319, 0.3091], ["N", 0.0249, 0.3874, 0.6889], ["B", 0.4985, 0.0634, 0.2444], ["B", 0.0924, 0.6219, 0.8913], ["O", 0.8443, 0.4419, 0.6672], ["O", 0.6759, 0.0507, 0.5132], ["B", 0.5441, 0.1248, 0.7051], ["N", 0.7666, 0.667, 0.4007], ["B", 0.7778, 0.9833, 0.3433], ["B", 0.4254, 0.2513, 0.693], ["O", 0.953, 0.7457, 0.7298], ["O", 0.1364, 0.1863, 0.5703], ["O", 0.5148, 0.8207, 0.4866], ["B", 0.8667, 0.4353, 0.7861], ["N", 0.8735, 0.6739, 0.6507], ["B", 0.5977, 0.0476, 0.3155], ["O", 0.3796, 0.0389, 0.2232], ["B", 0.2418, 0.6494, 0.4225], ["B", 0.7099, 0.9764, 0.8004], ["O", 0.0412, 0.2806, 0.7612], ["B", 0.2497, 0.0023, 0.2413], ["O", 0.4625, 0.0748, 0.7453], ["B", 0.8599, 0.3521, 0.4094], ["B", 0.1543, 0.1648, 0.2587], ["N", 0.7624, 0.0187, 0.6255], ["O", 0.87, 0.1125, 0.4619], ["B", 0.0349, 0.0942, 0.5429], ["N", 0.8827, 0.4566, 0.3749], ["N", 0.6528, 0.9757, 0.3288], ["O", 0.0569, 0.0063, 0.5149], ["N", 0.293, 0.1249, 0.7081], ["B", 0.8484, 0.6219, 0.7474], ["B", 0.7298, 0.0859, 0.2307], ["O", 0.8419, 0.1563, 0.9072], ["O", 0.811, 0.0012, 0.3905], ["N", 0.0504, 0.9315, 0.6714], ["N", 0.089, 0.404, 0.2611], ["N", 0.1716, 0.7726, 0.8891], ["B", 0.5482, 0.9369, 0.5124], ["B", 0.8737, 0.4202, 0.496], ["N", 0.2593, 0.4294, 0.7168], ["N", 0.7035, 0.3657, 0.2233], ["B", 0.2784, 0.0171, 0.8331], ["B", 0.3723, 0.4371, 0.7481], ["B", 0.0432, 0.9461, 0.4724], ["O", 0.6203, 0.0201, 0.8192], ["O", 0.9076, 0.8545, 0.2221], ["N", 0.8906, 0.0746, 0.5439], ["N", 0.517, 0.4372, 0.2351], ["O", 0.989, 0.6909, 0.235], ["N", 0.8871, 0.4382, 0.2865], ["B", 0.3142, 0.8449, 0.8733], ["B", 0.5841, 0.5102, 0.7233], ["B", 0.8993, 0.3912, 0.7015], ["O", 0.2951, 0.298, 0.8681], ["O", 0.0076, 0.7062, 0.4066], ["B", 0.1046, 0.7423, 0.2627], ["N", 0.4361, 0.9444, 0.54], ["N", 0.6567, 0.8339, 0.7882], ["N", 0.6321, 0.0754, 0.6907], ["O", 0.7697, 0.4559, 0.4959], ["O", 0.586, 0.4799, 0.5272], ["O", 0.594, 0.0458, 0.2195], ["B", 0.3987, 0.7468, 0.4597], ["O", 0.1301, 0.5841, 0.3947], ["H", 0.6485, 0.294, 0.1981], ["H", 0.4287, 0.5575, 0.2398], ["H", 0.8225, 0.8458, 0.2087], ["H", 0.0064, 0.1255, 0.2061], ["H", 0.6616, 0.8217, 0.9036], ["H", 0.4433, 0.7354, 0.8723], ["H", 0.1905, 0.5179, 0.8532], ["H", 0.6589, 0.439, 0.897]]}, "definitions": "The barrier for holes is the channel's valence edge less the insulator's, and that for electrons is the insulator's conduction edge less the channel's. By our own rule, the glass's valence edge passes over one filled level for every 20 anions, which in oxides usually puts it 0.2 to 0.7 eV under the highest, and with nitrogen can put it further. Its conduction edge passes over up to as many empty levels that are spread over fewer than ten atoms.", "run_times": ["r²SCAN and HSE06 on the channel in our DFT code, 2 runs (3 to 12 atoms): 22 to 28 s each on 16 vCPUs (AMD EPYC, Intel Xeon).", "melt, quench and vibrations of the glass with PET-MAD, 6 runs (143 atoms): 3,389 to 4,560 s each on 4 vCPUs (AMD EPYC).", "r²SCAN relaxation of the glass in our DFT code, 6 runs (143 atoms): 222 to 706 s each on 16 vCPUs (AMD EPYC).", "levels of the glass in our DFT code, once with HSE06 and twice with dielectric-dependent PBE0, 6 runs (143 atoms): 237 to 457 s each on 16 vCPUs (AMD EPYC, Intel Xeon).", "melt and quench of the film with PET-MAD, 16 runs (174 atoms): 1,191 to 3,802 s each on 4 vCPUs (AMD EPYC, Intel Xeon).", "relaxation of the sheet on the film with PET-MAD and D3, 16 runs (210 atoms): 469 to 1,260 s each on 4 vCPUs (AMD EPYC).", "r²SCAN+rVV10 relaxation of the stack in our DFT code, 16 runs (210 atoms): 71 to 200 s each on 16 vCPUs (AMD EPYC, Intel Xeon)."]}